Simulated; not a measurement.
{"material": "amorphous As₄₉Ge₂₁Te₂₀S₁₀", "family": "infrared chalcogenide glasses", "design": {"base": "As", "second": "Te", "second_percent": 20, "third": "Ge", "third_percent": 21, "fourth": "S", "fourth_percent": 10}, "nominal_atomic_percent": {"As": 49.0, "Ge": 21.0, "S": 10.0, "Te": 20.0}, "method": "One cell of this glass, which learned potentials quenched from the melt and DFT then relaxed. One cell's values scatter about the glass's. The melts were cooled under a load, which was chosen to bring six trial glasses near their measured densities. So fast a quench leaves more disorder than a real glass has, and the composition may really crystallise or unmix. VASP then calculated the cells in r²SCAN+rVV10 at one k-point, without spin. A cell counts as relaxed if no force is over 0.15 eV/Å. A learned potential proposes how the ions follow a strain or a field, and directions in which it slides are pinned. That can leave one cell's modulus a fifth too high. The moduli are Voigt's averages, an upper bound. Neighbours are counted within 0.4 Å of the sum of their covalent radii but not across four-membered rings, and their means are over the atoms. The mean bond length averages each kind of bond's median. The formation energy is from the elements' crystals and molecules, whose runs had their own cutoff and k-meshes, with no correction. The electrons' responses are plain r²SCAN's. The spectrum is of independent electrons on a finer mesh, with the empty bands raised by HSE06's shift. Tauc's line is fitted where α is 100,000 to 400,000 per cm. The index is at 1550 nm, from that spectrum alone. The index leaves out the defects' absorption, below the Tauc gap or under 0.25 eV in r²SCAN. A nearly gapless cell's index can be a fifth from the others'.", "check_against_measurements": {"summary": "Against measurements on chalcogenide films and glasses, this method's mean error, and its root-mean-square error in a change, were: density 3% low and 4% (32 cases, and 1 with no value); Young's modulus 14% low and 20% (32 cases); index 7% high and 11% (18 cases); dielectric constant κ 4% high and 24% (8 cases, and 2 with no value); Tauc gap 22% low and 29% (27 cases). Over amorphous materials of all sorts, they were 1% high and 2% for 50 bond lengths, and 1% high and 13% for 53 coordination numbers. Between like materials the Tauc gap did no better than predicting no change. There were too few cases to judge dielectric constant κ. No formation energy or thermal conductivity was compared.", "properties": {"density": {"bar": "met", "least_change_taken_as_resolved": "10%"}, "Young's modulus": {"bar": "missed, with an error in a change of 20%, against a bar of 13% and 44% for predicting no change", "least_change_taken_as_resolved": "22%"}, "refractive index": {"bar": "missed, with an error in a change of 11%, against a bar of 3.5% and 22% for predicting no change", "least_change_taken_as_resolved": "13%"}, "mean bond length": {"bar": "missed, with an error in a change of 2.7% among films, against a bar of 2% and 22% for predicting no change", "least_change_taken_as_resolved": "4%"}, "mean coordination number": {"bar": "missed, with an error in a change of 13% (15% among films), against a bar of 10% and 69% for predicting no change", "least_change_taken_as_resolved": "17%"}}, "failed": {"Tauc gap, between like materials": "an error in a change of 29%, against a bar of 9% and 24% for predicting no change"}}, "doubts": ["Its gap in r²SCAN is under 0.25 eV on the spectrum's finer mesh, and defect levels often inflate such a cell's ε∞, which here is 13.4."], "atoms_in_the_cell": {"As": 50, "Ge": 21, "S": 10, "Te": 20}, "density_g_per_cm3": 4.918, "youngs_modulus_gpa": 30.117, "mean_coordination": 2.931, "mean_bond_length_angstrom": 2.507, "formation_energy_ev_per_atom": 0.049, "static_dielectric_constant": 19.94, "refractive_index": 3.986, "tauc_gap_ev": 0.925, "bulk_modulus_gpa": 23.727, "shear_modulus_gpa": 11.687, "electronic_dielectric_constant": 13.411, "hse06_gap_between_levels_at_gamma_ev": 0.795, "failures": [], "structure_from_the_learned_potential": {"cubic_cell_side_angstrom": 14.043, "positions_angstrom": {"As": [[3.734, 12.324, 3.303], [7.227, 13.63, 4.32], [0.825, 1.824, 10.706], [0.344, 8.983, 10.343], [10.635, 1.106, 8.904], [6.616, 10.7, 6.307], [1.614, 12.52, 7.185], [5.833, 13.07, 6.279], [2.442, 2.191, 0.582], [11.479, 7.194, 13.61], [13.731, 12.649, 8.772], [8.135, 8.658, 9.506], [5.365, 2.206, 3.071], [0.893, 5.239, 1.589], [7.569, 5.734, 12.042], [7.665, 11.359, 12.784], [4.552, 3.387, 0.994], [7.117, 6.811, 5.995], [11.411, 6.265, 11.285], [8.562, 4.846, 6.158], [4.876, 3.638, 4.994], [9.212, 4.573, 13.484], [10.635, 8.964, 4.353], [12.157, 10.885, 4.797], [8.315, 11.389, 4.532], [11.155, 10.288, 11.216], [12.609, 0.421, 5.784], [3.012, 14.027, 8.578], [13.039, 10.911, 2.471], [9.912, 11.768, 1.651], [12.695, 5.797, 5.024], [6.491, 11.963, 10.72], [10.992, 9.574, 1.904], [0.577, 9.036, 12.799], [1.374, 13.459, 10.415], [7.681, 2.728, 13.996], [0.756, 13.46, 5.051], [13.009, 0.855, 8.156], [4.531, 12.736, 11.98], [6.829, 3.009, 6.36], [10.42, 2.828, 12.175], [1.589, 6.928, 9.824], [9.45, 0.506, 6.804], [4.638, 9.618, 8.579], [13.623, 0.985, 13.668], [10.489, 12.522, 4.0], [9.63, 1.226, 13.89], [5.522, 3.767, 8.293], [12.204, 9.586, 13.31], [7.459, 13.777, 8.024]], "Ge": [[2.861, 2.161, 12.145], [9.122, 6.558, 10.321], [3.255, 14.008, 1.319], [7.567, 3.12, 2.372], [3.367, 5.527, 1.369], [5.661, 6.264, 7.933], [8.839, 9.546, 11.675], [2.753, 10.758, 1.654], [2.799, 8.108, 8.011], [6.036, 12.511, 2.473], [0.358, 2.53, 3.462], [5.88, 5.675, 4.162], [13.415, 7.246, 6.897], [10.816, 2.144, 1.803], [12.051, 8.3, 10.148], [12.538, 3.213, 13.391], [7.701, 10.732, 2.208], [13.972, 6.841, 13.866], [5.773, 7.81, 9.99], [6.331, 8.593, 2.354], [9.089, 4.77, 8.592]], "S": [[11.913, 4.05, 1.368], [1.953, 1.247, 4.621], [7.443, 5.368, 2.564], [0.216, 5.816, 8.431], [12.775, 2.541, 5.14], [4.117, 6.745, 3.136], [9.415, 2.413, 3.508], [4.558, 0.862, 11.256], [3.681, 6.437, 6.834], [12.049, 7.384, 3.535]], "Te": [[8.14, 7.881, 13.571], [11.398, 3.625, 8.587], [4.136, 4.371, 11.532], [9.506, 12.106, 7.766], [12.219, 13.542, 12.144], [0.984, 9.235, 6.55], [2.039, 2.422, 8.446], [11.12, 8.171, 7.718], [3.197, 10.875, 10.399], [1.145, 5.655, 4.22], [1.684, 12.386, 13.999], [0.912, 9.123, 2.543], [4.674, 9.497, 0.387], [8.523, 13.433, 11.485], [5.782, 14.03, 0.377], [3.912, 6.751, 13.15], [7.501, 3.142, 9.881], [0.345, 4.712, 12.327], [12.8, 0.425, 2.118], [4.909, 9.789, 4.528]]}}, "structure_relaxed_by_dft": {"cubic_cell_side_angstrom": 14.01, "positions_angstrom": {"As": [[3.694, 12.303, 3.414], [7.189, 13.505, 4.57], [0.681, 1.85, 10.785], [0.319, 9.166, 10.164], [10.74, 1.297, 8.835], [6.385, 10.53, 6.548], [1.668, 12.439, 7.089], [5.772, 12.96, 6.519], [2.402, 2.186, 0.539], [11.43, 7.253, 13.524], [13.667, 12.501, 8.594], [8.14, 8.655, 9.526], [5.294, 2.158, 3.057], [0.866, 5.286, 1.463], [7.585, 5.74, 12.105], [7.613, 11.378, 12.853], [4.534, 3.366, 0.977], [7.101, 6.79, 6.0], [11.467, 6.314, 11.217], [8.572, 4.841, 6.117], [4.88, 3.595, 5.017], [9.239, 4.594, 13.545], [10.592, 8.883, 4.209], [12.087, 10.816, 4.685], [8.322, 11.321, 4.704], [11.066, 10.345, 11.132], [12.663, 0.439, 5.397], [2.756, 0.076, 8.549], [13.012, 10.809, 2.356], [9.79, 11.659, 1.545], [12.575, 5.721, 5.061], [6.414, 11.906, 10.757], [10.949, 9.51, 1.769], [0.563, 9.181, 12.661], [1.083, 13.405, 10.47], [7.667, 2.72, 13.926], [0.969, 13.564, 4.938], [12.964, 0.673, 7.833], [4.415, 12.799, 11.916], [6.864, 2.958, 6.343], [10.432, 2.911, 12.14], [1.628, 7.123, 9.794], [9.539, 0.424, 6.744], [4.702, 9.615, 8.513], [13.628, 0.964, 13.688], [10.4, 12.441, 3.879], [9.618, 1.228, 13.805], [5.618, 3.676, 8.325], [12.169, 9.681, 13.206], [7.617, 13.663, 8.124]], "Ge": [[2.879, 2.192, 12.036], [9.137, 6.557, 10.36], [3.239, 13.997, 1.373], [7.511, 3.032, 2.348], [3.372, 5.525, 1.379], [5.705, 6.204, 7.98], [8.791, 9.57, 11.698], [2.749, 10.706, 1.732], [2.844, 8.111, 7.874], [6.012, 12.491, 2.59], [0.609, 2.648, 3.525], [5.862, 5.636, 4.158], [13.374, 7.248, 6.84], [10.777, 2.084, 1.8], [12.015, 8.37, 10.057], [12.525, 3.216, 13.418], [7.668, 10.688, 2.411], [13.95, 6.975, 13.769], [5.782, 7.829, 10.01], [6.374, 8.518, 2.471], [9.124, 4.809, 8.574]], "S": [[11.934, 3.998, 1.457], [2.097, 1.475, 5.041], [7.437, 5.293, 2.569], [0.28, 5.924, 8.443], [12.797, 2.608, 5.034], [4.031, 6.681, 3.222], [9.307, 2.199, 3.48], [4.561, 0.898, 11.12], [3.684, 6.278, 6.913], [12.034, 7.273, 3.482]], "Te": [[8.081, 7.881, 13.601], [11.52, 3.778, 8.422], [4.1, 4.413, 11.447], [9.663, 12.043, 7.814], [12.409, 13.377, 12.063], [1.032, 9.17, 6.321], [1.304, 2.246, 8.217], [11.061, 8.131, 7.66], [3.148, 11.045, 10.106], [1.092, 5.401, 4.282], [1.681, 12.338, 0.045], [0.878, 8.986, 2.469], [4.728, 9.483, 0.482], [8.387, 13.433, 11.475], [5.756, 13.963, 0.425], [3.963, 6.844, 13.162], [7.638, 3.064, 9.862], [0.457, 4.727, 12.444], [12.656, 0.25, 2.042], [4.8, 9.755, 4.598]]}}, "run_times": ["melt and quench on a learned NEP in LAMMPS, and an anneal on PET-MAD-S 1.6, 6 runs (99 to 101 atoms): 818 to 894 s each on 4 vCPUs (Intel Xeon).", "r²SCAN+rVV10 relaxation in VASP, 6 runs (99 to 101 atoms): 569 to 1,214 s each on 16 vCPUs (AMD EPYC, Intel Xeon).", "r²SCAN response to a field in VASP, 3 runs (99 to 101 atoms): 2,409 to 3,483 s each on 16 vCPUs (AMD EPYC, Intel Xeon).", "r²SCAN+rVV10 force constants in VASP, 3 runs (99 to 101 atoms): 555 to 752 s each on 16 vCPUs (AMD EPYC).", "r²SCAN+rVV10 elastic constants in VASP, 6 runs (99 to 101 atoms): 612 to 1,137 s each on 16 vCPUs (AMD EPYC, Intel Xeon).", "HSE06 levels in VASP, 4 runs (99 to 101 atoms): 167 to 397 s each on 16 vCPUs (AMD EPYC, Intel Xeon).", "r²SCAN optical spectrum in VASP, 4 runs (99 to 101 atoms): 437 to 825 s each on 16 vCPUs (AMD EPYC, Intel Xeon).", "r²SCAN response to a field in VASP, with no result: 70 s on 16 vCPUs (Intel Xeon)."]}